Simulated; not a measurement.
{"material": "YRh2Si2", "structure_type": "ThCr2Si2 type", "space_group": "I4/mmm (139)", "method": "Plane-wave PAW DFT, on a perfect, fully ordered crystal. r²SCAN, PBEsol and RPBE each relaxed it at 0 K within its space group, and searched its primitive cell for a lower electronic or magnetic state. Each keeps its own lattice. The main method is r²SCAN, whose lattice and moments any further method takes, with no such search. Spin–orbit coupling is left out unless it's named. The linearised Boltzmann equation was solved with harmonic phonons and their couplings from density-functional perturbation theory. It leaves out thermal expansion, anharmonicity, defects, and scattering by other electrons or by spins. A mean resistivity is that of the mean conductivity. A mean free path is the Fermi surface's ρλ over the resistivity, unless it's weighted by the current.", "lab_check": "This method missed its lab check. At room temperature the main method differed from the measured phonon-limited resistivities of 10 compounds by a factor of 1.6 on average (7 too low). Studies of one compound can differ by 70%. It differed from 16 less certain values, most of which include defects' resistance, by a factor of 1.9 on average (15 too low).", "conventional_cell_by_method": {"r²SCAN": {"a_A": 4.0409, "c_A": 9.9516}, "PBEsol": {"a_A": 4.0125, "c_A": 9.9197}, "RPBE": {"a_A": 4.0844, "c_A": 10.0589}}, "primitive_cell_in_r²SCAN": {"vectors_A": [[-2.0204, 2.0204, 4.9758], [2.0204, -2.0204, 4.9758], [2.0204, 2.0204, -4.9758]], "fractional_sites": [["Y", 0.0, 0.0, 0.0], ["Si", 0.6226, 0.6226, 0.0], ["Si", 0.3774, 0.3774, 0.0], ["Rh", 0.25, 0.75, 0.5], ["Rh", 0.75, 0.25, 0.5]]}, "by_method": {"r²SCAN": {"resistivity_uohm_cm": {"295 K": {"along a": 25.7, "along c": 11.9, "mean": 18.5}, "373 K": {"along a": 32.9, "along c": 15.4, "mean": 23.8}, "673 K": {"along a": 57.3, "along c": 27.3, "mean": 41.9}}, "at_295_K": {"mean_free_path_nm": {"along a": 7.51, "along c": 9.5}, "current_weighted_mean_free_path_nm": {"along a": 9.4, "along c": 10.3}}, "on_the_0_K_Fermi_surface": {"electron_phonon_coupling": 0.335, "transport_coupling": {"along a": 0.348, "along c": 0.331}, "log_mean_phonon_meV": 23.9, "squared_plasma_energy_eV2": {"along a": 13.7, "along c": 28.4}}}, "PBEsol": {"resistivity_uohm_cm": {"295 K": {"along a": 23.3, "along c": 10.7, "mean": 16.7}, "373 K": {"along a": 30.2, "along c": 13.9, "mean": 21.7}, "673 K": {"along a": 53.7, "along c": 25.3, "mean": 39.1}}, "at_295_K": {"mean_free_path_nm": {"along a": 8.13, "along c": 10.2}, "current_weighted_mean_free_path_nm": {"along a": 10.0, "along c": 11.0}}, "on_the_0_K_Fermi_surface": {"electron_phonon_coupling": 0.295, "transport_coupling": {"along a": 0.313, "along c": 0.296}, "log_mean_phonon_meV": 23.2, "squared_plasma_energy_eV2": {"along a": 13.8, "along c": 28.3}}}, "RPBE": {"resistivity_uohm_cm": {"295 K": {"along a": 27.5, "along c": 13.2, "mean": 20.2}, "373 K": {"along a": 35.3, "along c": 17.0, "mean": 26.0}, "673 K": {"along a": 61.9, "along c": 30.1, "mean": 45.8}}, "at_295_K": {"mean_free_path_nm": {"along a": 6.83, "along c": 8.63}, "current_weighted_mean_free_path_nm": {"along a": 8.43, "along c": 9.34}}, "on_the_0_K_Fermi_surface": {"electron_phonon_coupling": 0.323, "transport_coupling": {"along a": 0.349, "along c": 0.331}, "log_mean_phonon_meV": 22.3, "squared_plasma_energy_eV2": {"along a": 12.6, "along c": 25.6}}}, "r²SCAN with spin–orbit coupling": {"resistivity_uohm_cm": {"295 K": {"along a": 26.2, "along c": 12.1, "mean": 18.9}, "373 K": {"along a": 33.6, "along c": 15.7, "mean": 24.3}, "673 K": {"along a": 58.3, "along c": 27.9, "mean": 42.8}}, "at_295_K": {"mean_free_path_nm": {"along a": 7.4, "along c": 9.34}, "current_weighted_mean_free_path_nm": {"along a": 9.27, "along c": 10.1}}, "on_the_0_K_Fermi_surface": {"electron_phonon_coupling": 0.336, "transport_coupling": {"along a": 0.348, "along c": 0.33}, "log_mean_phonon_meV": 23.9, "squared_plasma_energy_eV2": {"along a": 13.4, "along c": 28.0}}}}, "mean_resistivity_at_295_K": {"range_across_methods_as_percent_of_their_mean": 19.0, "over_copper's_in_the_same_functional": {"r²SCAN": 11.2, "PBEsol": 10.3, "RPBE": 10.8, "r²SCAN with spin–orbit coupling": 11.4}}, "convergence_in_r²SCAN_at_295_K": {"meshes": {"electrons": [20, 20, 20], "phonons": [4, 4, 4], "scattering": [16, 16, 16]}, "compared_with": "only a scattering mesh of half the divisions", "largest_change_of_the_resistivity_along_an_axis_percent": -1.3}, "run_times": ["r²SCAN relaxation of the crystal, with a search for lower electronic states, in the DFT code (5 atoms): 226 s on 32 vCPUs (AMD EPYC).", "PBEsol relaxation of the crystal, with a search for lower electronic states, in the DFT code (5 atoms): 302 s on 32 vCPUs (Intel Xeon).", "RPBE relaxation of the crystal, with a search for lower electronic states, in the DFT code (5 atoms): 193 s on 32 vCPUs (AMD EPYC).", "r²SCAN phonons and phonon-limited resistivity, in the DFT code, 2 runs (5 atoms): 1,289 to 1,328 s each on 32 vCPUs (AMD EPYC).", "PBEsol phonons and phonon-limited resistivity, in the DFT code, 2 runs (5 atoms): 517 to 879 s each on 32 vCPUs (AMD EPYC, Intel Xeon).", "RPBE phonons and phonon-limited resistivity, in the DFT code, 2 runs (5 atoms): 613 to 819 s each on 32 vCPUs (AMD EPYC).", "r²SCAN with spin–orbit coupling phonons and phonon-limited resistivity, in the DFT code, 2 runs (5 atoms): 380 to 431 s each on one H100."]}